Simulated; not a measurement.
{"formula": "Nb3Ge", "space_group": "Pm-3n", "property": "optical response and colour of a metal", "method": {"name": "r²SCAN", "program": "dft", "known_error": "In our tests on 21 metals, its reflectance near 633 nm missed the measured one by 4 percentage points in the median, but by 19 to 28 in copper, TiN and AuAl₂, and in an earlier test by 38 in VN."}, "notes": ["The spectrum is that of independent particles, without local fields or spin–orbit coupling. The free electrons' damping isn't calculated, but taken as 0.1 eV. The transitions between bands are smeared by 0.1 eV, and their lifetimes, which would smooth peaks and dips, are left out.", "A reflectance is a flat surface's at normal incidence, and the colour is that of its mirror reflection in daylight. They and ε are means over polarisations. The film is free-standing and has that mean ε, and the sunlight is AM1.5G. The sphere is far smaller than the wavelength, and a value for a range is a mean over photon energy. The dip is the lowest clear local minimum from 390 to 750 nm, and its place is only rough.", "These are the figures of the magnetic order that is given, and can change much with that order. The plasma energy and colour can be far off if the moments are false.", "The lowest plasmon is taken as the first energy at which ε₁ rises through zero with an ε₂ under 2, or under 5 if that zero is sharp. The strongest peak of energy loss can lie far higher. Over 8 eV ε₁ often grazes zero, so the plasmon can be many eV wide, and another zero could have counted. Its energy hasn't been tested against measurement.", "The remaining notes are on the crystal's structure and ground state.", "A real form can lie above another if it is made at high pressure or temperature. DFT can also misrank two forms, as r²SCAN puts rutile above anatase, and hcp Co above bcc."], "caution": "The crystal's structure or ground state is in some doubt; see the notes after the results.", "structure": {"cell": {"a": 5.147}, "sites": [["Nb", "6c", 0.25, 0, 0.5], ["Ge", "2a", 0, 0, 0]], "relaxed_in": "r²SCAN", "starting_structure": "a calculated one from the Materials Project"}, "values": {"unscreened_plasma_energy_of_free_electrons_eV": 3.84, "lowest_plasmon_eV": 20.51, "interband_onset_eV": null, "reflectance_percent": {"450 nm": 54, "550 nm": 56, "633 nm": 57, "650 nm": 57}, "permittivity_at_633_nm": {"ε1": 1.4, "ε2": 26}, "dip_in_reflectance": {"wavelength_nm": 430, "reflectance_percent": 53}, "interband_ε2": {"0.5 eV": 80, "0.75 eV": 51, "1 eV": 37, "1.25 eV": 40, "1.5 eV": 37, "2 eV": 26, "3 eV": 21, "5 eV": 11}, "colour_CIELAB": {"L*": 80, "a*": 0, "b*": 2, "C*": 2}, "sunlight_absorbed_by_an_opaque_piece_percent": 39, "daylight_through_a_10_nm_film_percent": 18, "absorption_of_a_small_sphere_in_water_um2_per_um3": {"400 to 700 nm": 11, "700 to 1350 nm": 4.0}, "mean_interband_ε2_from_800_to_2500_nm": 45}, "measured": ["The measured plasma energy is 4 eV, by far-infrared transmission, on a film (Perkowitz et al., Physical Review B, 1985)."], "ground_state": {"method": "r²SCAN", "program": "dft", "energy_above_hull_meV_per_atom": 50, "magnetic_order": "ferromagnetic", "kind_of_order_is_decided_in_this_method": false}, "notes_on_the_results": {"notes": ["The mean ε₁ first rises through zero at 1.07 eV, but with an ε₂ of 37 that is too damped to count as a plasmon. The lowest zero that is sharp, or has little loss, is the plasmon at 20.51 eV.", "The mean ε₂ of the transitions between bands is already over 1 at 0.3 eV, the lowest energy that is looked at, so no onset is given. A clear window, in which it stays under 1 just above the plasmon, is looked for only where the plasmon lies under 5 eV.", "The absorption of a small sphere of it in water has no strong, clear peak between 0.5 and 5 eV, but rises to 47 μm² per μm³ by 5 eV. The sphere's plasmon needs ε₁ near −3.5 and a small ε₂.", "The remaining notes are on the crystal's structure and ground state.", "Another structure of this formula, one from the Materials Project in space group P4_2/n, lies 42 meV per atom below the crystal.", "The magnetic order is undecided, since the lowest states are too close to rank with confidence. DFT often gives a metal weak moments that the real one lacks, so this one's may not be real."]}, "run_times": {"this_property": ["r²SCAN single point with independent-particle optics (8 atoms, 686 k-points, 71 empty bands, spin-polarised): 7.6 min on 4 vCPUs (AMD EPYC)."]}}